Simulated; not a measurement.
{"formula": "PdGaRhO6", "space_group": "P4_2nm", "property": "relaxed structure and formation energy", "method": {"name": "r²SCAN", "program": "dft", "known_error": "On oxides and halides in our tests, it missed measured formation enthalpies by 0.07 eV per atom and volumes by 1% on average. Its competing phases and elements may have used any of our builds. Put on one zero, their energies agreed within 0.13 meV per atom in nine of ten, but about one magnetic run in fifty ended in another state."}, "notes": ["A learned potential took the relaxation's first steps, and DFT finished it. No distortion of lower symmetry was looked for, except any that an order of spins or orbitals brings, so the crystal may be unstable against one.", "The hull is built from a list of measured and predicted phases of these elements, in the same method. Most of those were relaxed by a learned potential and then loosely by DFT, which in a few left the potential's cell as it was.", "In our tests the cohesive energies of 22 transition metals missed by 0.4 eV per atom on average, and a compound carries its elements' errors in proportion.", "A label such as O1 counts that element's sites, in the structure's order.", "Our list of phases has no other structure of this formula, so none was compared.", "Its gap is called direct or indirect in the zone of the magnetic cell, which is twice as large as the crystal's primitive cell and folds its bands.", "The calculation leaves out spin–orbit coupling, which is strong on Rh, and can change or remove the moments, and with them the order and any gap.", "r²SCAN can choose the wrong magnetic order, or give one to a crystal that really has none."], "caution": "Some of these results are doubtful; see the notes after them.", "structure": {"cell": {"a": 4.506, "c": 9.163}, "sites": [["Pd", "2a", 0, 0, 0], ["Ga", "2a", 0, 0, 0.332], ["Rh", "2a", 0, 0, 0.6645], ["O", "4c", 0.1904, 0.1904, 0.4981], ["O", "4c", 0.1927, 0.1927, 0.8302], ["O", "4c", 0.1961, 0.1961, 0.1688]], "relaxed_in": "r²SCAN", "before_relaxation": {"source": "a calculated one from the Alexandria database", "space_group": "P4_2nm", "cell": {"a": 4.567, "c": 9.326}, "sites": [["Pd", "2a", 0, 0, 0], ["Ga", "2a", 0, 0, 0.3325], ["Rh", "2a", 0, 0, 0.6645], ["O", "4c", 0.1901, 0.1901, 0.4978], ["O", "4c", 0.1937, 0.1937, 0.8304], ["O", "4c", 0.1963, 0.1963, 0.1692]]}}, "values": {"formation_energy_eV_per_atom": -1.002, "energy_above_hull_meV_per_atom": 48, "cohesive_energy_eV_per_atom": 4.27, "band_gap_eV": 0.31, "gap_is_direct": false, "least_direct_gap_eV": 0.39, "density_g_per_cm3": 6.69, "volume_Å3_per_atom": 10.34, "magnetic_order": "antiferromagnetic", "kind_of_order_is_decided_in_this_method": true, "net_moment_μB_per_formula_unit": 0.0, "dimensions_of_bonding": 3, "is_polar": true, "nearest_neighbours_Å": {"Rh–O": 1.94, "Ga–O": 1.95, "Pd–O": 1.97}, "neighbours": {"Pd": "6 O (2 at 1.97, 2 at 1.98 and 2 at 1.99 Å) [PdO₆ octahedron, angles 77 to 103°]", "Ga": "6 O (4 at 1.95 and 2 at 1.96 Å) [GaO₆ octahedron, angles 77 to 102°]", "Rh": "6 O (2 at 1.94 and 4 at 1.95 Å) [RhO₆ octahedron, angles 77 to 103°]", "O1": "1 Ga at 1.95 Å, 1 Rh at 1.95 Å and 1 Pd at 1.97 Å", "O2": "1 Rh at 1.95 Å, 1 Ga at 1.96 Å and 1 Pd at 1.98 Å", "O3": "1 Rh at 1.94 Å, 1 Ga at 1.95 Å and 1 Pd at 1.99 Å"}, "shortest_distances_of_other_pairs_Å": {"Pd–Ga": 3.04, "Ga–Rh": 3.05, "Pd–Rh": 3.07}, "lowest_mixture_of_other_formulas": [{"formula": "PdO2", "space_group": "Pnnm", "share_of_atoms": 0.333, "formation_energy_eV_per_atom": -0.449, "structure_is_by_analogy": true}, {"formula": "RhO2", "space_group": "P4_2/mnm", "share_of_atoms": 0.333, "formation_energy_eV_per_atom": -0.956, "structure_is_from": "the Materials Project"}, {"formula": "Ga2O3", "space_group": "C2/m", "share_of_atoms": 0.278, "formation_energy_eV_per_atom": -2.087, "structure_is_from": "the Materials Project"}, {"formula": "O2", "space_group": "C2/m", "share_of_atoms": 0.056, "formation_energy_eV_per_atom": -0.028, "structure_is_from": "the Materials Project"}], "energy_above_that_mixture_meV_per_atom": 48}, "notes_on_the_results": {"notes": ["Through its 6 O, Pd shares edges with 1 Ga and 1 Rh, and corners with 4 Ga and 4 Rh. Through its 6 O, Ga shares edges with 1 Pd and 1 Rh, and corners with 4 Pd and 4 Rh. Through its 6 O, Rh shares edges with 1 Pd and 1 Ga, and corners with 4 Pd and 4 Ga.", "The formation energy is relative to fcc Pd (ferromagnetic in r²SCAN, unlike the real metal; the moments lower that metal by about 10 meV per Pd atom), α-Ga, fcc Rh and O₂ molecules.", "Without a U, the gap in r²SCAN of a compound with moments on an open d shell can be several times too narrow."]}, "run_times": {"relaxation_and_ground_state": ["The learned potential PET-MAD, first guess at the structure, which DFT may not use (18 atoms): 12 s on 4 vCPUs (AMD EPYC).", "r²SCAN single point, 6 runs (18 atoms): from 11 s (144 k-points, light settings) to 31 s (144 k-points, spin-polarised, light settings) on 4 vCPUs, summing to 2.2 min.", "r²SCAN single point, 9 runs (spin-polarised): from 12 s (36 atoms, 72 k-points, light settings) to 37 s (36 atoms, 243 k-points) on 16 vCPUs, summing to 2.9 min.", "r²SCAN relaxation, 2 runs (spin-polarised): 23 s (18 atoms, 196 k-points, 6 steps) and 28 s (36 atoms, 75 k-points, 5 steps) on 16 vCPUs (AMD EPYC).", "r²SCAN single point with band energies, 2 runs (36 atoms, 243 k-points, spin-polarised): 51 s (bands at 39 k-points) and 51 s (bands at 20 k-points) on 16 vCPUs (AMD EPYC).", "Together these used 97 vCPU-minutes."]}}